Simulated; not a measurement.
{"formula": "BiScSe3", "space_group": "P2_1/m", "property": "refractive index and optical absorption", "method": {"name": "r²SCAN+rVV10 by independent particles, moved to HSE06's gap, without excitons, local fields, phonons or spin–orbit coupling", "program": "dft", "known_error": "In our tests on 54 crystals with direct gaps over 1.2 eV, it missed the refractive index measured below the gap by 3% on average, while Abbe numbers were about a quarter too high, and absorption near the edge was often only half the measured."}, "notes": ["If p, d or f levels of Bi form a band edge, spin–orbit coupling mixes them, which can brighten a weak or forbidden transition, though not one that parity forbids, and can shrink the spread between polarisations.", "The onsets share the error of HSE06's gap. In our tests on 56 compounds of Tl, Pb or Bi, HSE06 without spin–orbit coupling missed the measured gap by 0.5 eV on average, and was usually too wide.", "The remaining notes are on the crystal's structure and ground state.", "Without spin–orbit coupling, the gap in r²SCAN+rVV10 of a compound of Pb, Bi or Po can be far wider than the real one, as it is in PbTe and Bi₂Te₃.", "With spin–orbit coupling a gap in r²SCAN+rVV10 is usually too narrow, so it needn't be nearer the real one than the gap without."], "caution": "Some of these results are doubtful; see the notes after them.", "structure": {"cell": {"a": 6.723, "b": 3.975, "c": 10.41, "beta": 100.09}, "sites": [["Bi", "2e", 0.1511, 0.25, 0.1483], ["Sc", "2e", 0.2656, 0.25, 0.5148], ["Se", "2e", 0.5364, 0.25, 0.3467], ["Se", "2e", 0.7367, 0.25, 1.0144], ["Se", "2e", 0.9466, 0.25, 0.6388]], "relaxed_in": "r²SCAN+rVV10", "starting_structure": "a calculated one from the Alexandria database"}, "values": {"refractive_index_at_long_wavelengths": 3.16, "electronic_permittivity": 10.0, "refractive_index_at_589_nm": 3.82, "refractive_index_at_589_nm_by_polarisation": {"at 32° from a": 3.63, "along b": 3.79, "at 42° from c": 4.03}, "birefringence_at_long_wavelengths": 0.201, "birefringence_at_589_nm": 0.4, "abbe_number": null, "onset_of_direct_absorption_at_1_per_μm_eV": 2.02, "onset_above_band_gap_eV": 0.48, "onset_of_direct_absorption_at_10_per_μm_eV": 2.56, "direct_absorption_at_589_nm_per_μm": 1.8, "efficiency_of_an_ideal_solar_cell_0.5_μm_thick_by_direct_absorption_percent": 16.0}, "ground_state": {"method": "r²SCAN+rVV10", "program": "dft", "energy_above_hull_meV_per_atom": 35, "magnetic_order": "none"}, "notes_on_the_results": {"notes": ["Every transition is moved up by 0.46 eV, which makes the least direct gap 1.90 eV, as in HSE06. The band gap in HSE06 is 1.54 eV, and without phonons nothing is absorbed between the two.", "The transition across r²SCAN+rVV10's least direct gap, at Γ, is forbidden or nearly so: its Kane energy 2|p|²/m is under 0.01 eV. The first transition at that point whose mean Kane energy is 1 eV or more lies 1.04 eV higher.", "Some polarisation reaches 1 per μm at 1.99 eV, and at 2.14 eV all of them do, a spread of 0.16 eV. The first polarisation lies at 44° from a and the last at 26° from c, 83° apart.", "Up to 9 eV, the mean ε₂, smoothed, has peaks of 17 at 3.3 eV and 16 at 4.3 eV.", "Light of 589 nm lies above the direct gap, so the index there is the real part of a complex one, which we haven't tested and which can change fast with the wavelength. The mean index rises by 0.7628 from 656 to 486 nm, for an Abbe number of 3.7, which doesn't count, since the crystal absorbs at or near those wavelengths.", "Sunlight (AM1.5G) offers 27.6 mA/cm² above the band gap of 1.54 eV, of which a film 500 nm thick on a mirror, with no reflection at its front, absorbs 14.2 by direct transitions. With only the radiative loss of a perfect absorber with that gap, a film's efficiency would be 16.0%. With so indirect a gap a real film also absorbs with a phonon's help, as silicon does, and could be far more efficient.", "Spin–orbit coupling, which is left out, narrows the least direct gap by 0.72 eV, and may move the onsets by as much. The absorption at 589 nm could then be much stronger. A solar cell's efficiency could be far from this one."]}, "run_times": {"this_property": ["HSE06 single point with band energies (10 atoms, 70 k-points, bands at 5 k-points): 31 s on 16 vCPUs (AMD EPYC).", "r²SCAN+rVV10 single point with independent-particle optics, 2 runs (10 atoms, 60 k-points): 35 s (1 k-point for the optics, 26 empty bands) and 9.7 min (60 empty bands) on 4 vCPUs (AMD EPYC).", "Together these used 49 vCPU-minutes."]}}